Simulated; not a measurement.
{"formula": "KAg2MoCl8", "space_group": "P-1", "property": "orbital make-up of the electronic states", "method": {"name": "r²SCAN+U+rVV10 (U = 2.7 eV on Mo), with Löwdin's projections of the states", "program": "our DFT code", "known_error": "In our tests on eleven compounds of Cr to Ni, VASP's U, which acts on other orbitals than our DFT code's, gave the d states 1 to 9 points more of the valence edge, in one made the lowest empty state another band's, and moved the d states' centre up by up to 0.4 eV and the anion's p down by up to 0.6 in the five where those were compared, while another choice of orbitals often changes a share by 10 to 60% of itself."}, "notes": ["Our DFT code projects the states on free atoms' orbitals, made orthogonal by Löwdin's method, and our own script averages over energy, so counts and shares are approximate.", "A shell's centre is the mean energy of the middle 80% of its filled states, over all its element's atoms, and its marks are the means around their 10% and 90% points. Its count includes its share of the bonds, so a formally empty shell has one too.", "Energies are from the Fermi level, and states are counted down to −12 eV, or −17 for K 3p, Mo 4d and Cl 3p. A shell may have gaps between its marks, so its centre is a mean and needn't be a level. Weight in a distant band can pull a mark far out, and the centre too.", "The U lowers the filled states of the shell that it acts on and raises the empty ones, so these figures depend on its size.", "Densities of states are of both spins, and are converged to about 5%, except beside narrow peaks and in dips. Those at the Fermi level are averaged over about 0.1 eV, so beside a steep edge they take in its tail.", "The empty d shell of K isn't projected on, though those of Ca, Sr and Ba are. So the other atoms' figures take in part of that weight, and can read up to about a fifth higher than they would beside one of those three.", "The rest of the states lies in shells that aren't named, such as most elements' outer s, or in no orbital, as between the atoms. Most metals' empty p shells aren't projected on, so their neighbours' counts and shares take in part of that weight.", "The remaining notes are on the crystal's structure and ground state.", "r²SCAN+U+rVV10 can choose the wrong magnetic order, or give one to a crystal that really has none."], "caution": "The crystal's structure or ground state is in some doubt; see the notes after the results.", "values": {"filled_shells": {"K 3p": {"electrons_per_atom": 6.0, "centre_eV": -12.53, "lower_mark_eV": -12.6, "upper_mark_eV": -12.5}, "Ag 4d": {"electrons_per_atom": 9.7, "centre_eV": -2.49, "lower_mark_eV": -4.0, "upper_mark_eV": -0.9}, "Mo 4d": {"electrons_per_atom": 4.4, "centre_eV": null, "lower_mark_eV": null, "upper_mark_eV": -1.0}, "Cl 3p": {"electrons_per_atom": 5.4, "centre_eV": -2.75, "lower_mark_eV": -4.6, "upper_mark_eV": -1.0}}, "states_at_the_fermi_level_per_eV_per_atom": 0.11, "mean_states_per_eV_per_atom_in_ranges_from_the_fermi_level": {"−1.5 to 0 eV": 0.76, "−0.3 to 0 eV": 0.49, "0 to 0.3 eV": 0.1, "0 to 1.5 eV": 0.11}, "shares_at_the_fermi_level_percent": {"Cl 3p": 59, "Ag 4d": 36, "Mo 4d": 3, "the rest": 2}, "states_at_the_fermi_level_per_eV_per_atom_of_its_element": {"Ag 4d": 0.23, "Mo 4d": 0.038, "Cl 3p": 0.094}}, "structure": {"cell": {"a": 6.475, "b": 6.058, "c": 8.666, "alpha": 119.14, "beta": 90.04, "gamma": 96.16}, "sites": [["K", "1a", 0, 0, 0], ["Ag", "2i", 0.4914, 0.7534, 0.2371], ["Mo", "1b", 0, 0, 0.5], ["Cl", "2i", 0.0334, 0.6499, 0.2143], ["Cl", "2i", 0.1654, 0.7975, 0.6304], ["Cl", "2i", 0.3386, 0.1958, 0.4715], ["Cl", "2i", 0.5003, 0.2784, 0.0655]], "relaxed_in": "r²SCAN+U+rVV10 (U = 2.7 eV on Mo)", "starting_structure": "a calculated one from the Alexandria database"}, "ground_state": {"method": "r²SCAN+U+rVV10", "program": "our DFT code", "energy_above_hull_meV_per_atom": 55, "magnetic_order": "ferromagnetic", "kind_of_order_is_decided_in_this_method": false}, "notes_on_the_results": {"notes": ["Part of Mo 4d lies far down, among the s bands, which pull its lower mark down to −8.5 eV, and can pull its centre too, which comes out at −3.92 eV, so neither is given as a value.", "Within 1.5 eV of the Fermi level the density of states, per eV and atom and averaged over about 0.1 eV, is highest (1.51) at the lower end of that range. Within 1.5 eV of the Fermi level it is lowest (0.000) at +1.35 eV.", "The remaining notes are on the crystal's structure and ground state.", "The crystal's relaxation moved far from the starting structure.", "The magnetic order is undecided, since the states that were compared may fill their orbitals differently.", "The electrons with a U may settle in several states, and this is the lowest that a search found in this cell.", "The crystal comes out as a metal with its U, which suits insulators: a U favours moments, and an order of charges or orbitals that would open a gap can be missed."]}, "run_times": {"this_property": ["Our DFT code, r²SCAN+U+rVV10 single point with density of states (12 atoms, 180 k-points, 990-point k-mesh for the density of states, spin-polarised): 4.7 min on 16 vCPUs (Intel Xeon)."]}}